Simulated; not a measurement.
{"formula": "Na3LuBr6", "space_group": "P-31c", "property": "band gap", "method": {"name": "HSE06, without phonons or spin–orbit coupling, but for the values that name the coupling", "program": "dft"}, "notes": ["The change that spin–orbit coupling makes to the gap is from HSE06 made self-consistent with it."], "structure": {"cell": {"a": 7.223, "c": 13.21}, "sites": [["Na", "2a", 0, 0, 0.25], ["Na", "4f", "1/3", "2/3", 0.5329], ["Lu", "2c", "1/3", "2/3", 0.25], ["Br", "12i", 0.0371, 0.354, 0.1265]], "relaxed_in": "r²SCAN+rVV10", "starting_structure": "a guess, made by putting other elements into another crystal's structure, and relaxing or resizing it with learned potentials"}, "values": {"band_gap_eV": 5.83, "gap_type": "direct", "valence_top_at": "Γ", "conduction_bottom_at": "Γ", "least_direct_gap_eV": 5.83, "band_gap_with_spin_orbit_eV": 5.65, "least_direct_gap_with_spin_orbit_eV": 5.65}, "ground_state": {"method": "r²SCAN+rVV10", "program": "dft", "energy_above_hull_meV_per_atom": 7, "band_gap_eV": 5.28, "magnetic_order": "none"}, "notes_on_the_results": {"on_the_method": {"known_error": "In our tests on ten ionic halides to which it gave 4 to 6 eV, HSE06 was 1.1 to 2.6 eV narrower than the measured band gap."}}, "run_times": {"this_property": ["HSE06 single point with band energies (20 atoms, 12 k-points, bands at 4 k-points): 51 s on 16 vCPUs (Intel Xeon).", "r²SCAN+SOC single point with band energies (20 atoms, 12 k-points, with a search for the band edges over many further k-points): 20 s on 16 vCPUs (Intel Xeon).", "HSE06+SOC single point with band energies (20 atoms, 12 k-points, bands at 1 k-point): 2.5 min on 32 vCPUs (Intel Xeon).", "r²SCAN single point, 2 runs (20 atoms): 17 s (32 k-points) and 28 s (75 k-points) on 4 vCPUs (Intel Xeon).", "r²SCAN single point with band energies, 2 runs (20 atoms, 32 k-points): 9 s (bands at 22 k-points) and 13 s (bands at 25 k-points) on 16 vCPUs (Intel Xeon).", "Together these used 1.8 vCPU-hours."]}}